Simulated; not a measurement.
{"formula": "ErPO4", "space_group": "I4_1/amd", "property": "point defect", "of": {"defect": "F on O's site"}, "method": {"name": "HSE06 supercell at one k-point, with the atoms held where r²SCAN left them after a search in PBEsol, and corrected for its size", "program": "VASP 6.6.1, with our DFT code for the band gap and the permittivities, and pydefect 0.10.1 for the correction"}, "notes": ["Charges from +1 to −1 were calculated, in a supercell of 72 atoms whose images lie 9.7 Å apart. There, at one mean-value k-point, away from Γ, VASP relaxed eleven defect structures with PBEsol, and then, with r²SCAN, the best at each charge that the defect held. A relaxation stops, often at its first step in the second functional, once it is predicted to gain under 4 meV more in the first or 8 meV in the second, and that gain is counted. One that runs out of steps may have up to 50 meV left. The size correction (after Kumagai and Oba) uses a static permittivity of 8.0 to 9.2 by axis.", "Only the nearest neighbours are listed, so longer bonds may be left out.", "The remaining notes are on the crystal's structure and ground state.", "Er is calculated as trivalent, with its 4f electrons held in the core, so their moment and levels are left out. Its PAW file is pslibrary's, regenerated with an added f projector that was set by agreement with VASP.", "The gap in r²SCAN is usually too narrow, but the 4f levels that are left out, above all Pr's and Tb's, can really lie inside a wide gap, and make the real one narrower still."], "caution": "Some of these results are doubtful; see the notes after them.", "structure": {"origin_choice": 2, "cell": {"a": 6.835, "c": 5.971}, "sites": [["Er", "4a", 0, 0.75, 0.125], ["P", "4b", 0, 0.25, 0.375], ["O", "16h", 0, 0.0741, 0.2138]], "relaxed_in": "r²SCAN", "starting_structure": "a measured one from the Crystallography Open Database"}, "values": {"host_band_gap_eV": 8.09, "stable_charges": [1, -1], "transition_levels": [{"charges": "+1/-1", "above_valence_band_eV": 4.78, "below_conduction_band_eV": 3.31}]}, "ground_state": {"method": "r²SCAN", "program": "our DFT code", "energy_above_hull_meV_per_atom": 0, "magnetic_order_without_4f_moments": "none"}, "notes_on_the_results": {"notes": ["VASP then ran HSE06 on three of the defect's structures and on the perfect cell, with the atoms held. Those are the states that were stable in r²SCAN or might become so, and the hybrid hasn't tested any other charge. The valence-band top is the perfect cell's highest level, moved by r²SCAN's step from its k-point to the true top, and the gap of 8.1 eV is HSE06's by our DFT code. The 4f electrons of Er are held in the core, so any band edge, level or trapping that they would bring is left out.", "As the Fermi level rises through the gap, the defect's charge goes from +1 to −1. (+1/−1) lies 4.78 eV above the valence-band top and 3.31 eV below the conduction-band bottom. It takes more than one electron at once (negative U), and there the charge 0 lies 0.52 eV higher.", "Counting from the valence-band top, the study from r²SCAN's energies, in the same gap, has (+1/−1) at 4.73 eV.", "At a charge of +1, it has 1 P at 1.64 Å and 2 Er at 2.47 to 2.52 Å, where O had 1 P at 1.54 Å and 2 Er at 2.28 to 2.35 Å. At a charge of −1, it has 2 Er at 2.12 to 2.18 Å and 1 O at 2.54 Å, where O had 1 P at 1.54 Å and 2 Er at 2.28 to 2.35 Å (of which 1 P is now 2.98 Å away), and lies 0.3 Å off the site, and one P atom has moved 1.2 Å away from the defect's site.", "HSE06 often makes so wide a gap too narrow, by a few tenths of an eV or, in the widest, by over 2 eV, so levels may lie further from one edge or both than is given, and one just inside the true gap may be missed.", "The remaining notes are on the crystal's structure and ground state.", "Learned potentials relaxed some other structures of this formula and put them higher, and DFT didn't calculate them, so one may still be lower."], "on_the_method": {"known_error": "Twenty donors' levels were 0.13 eV from measured ones on average, but the eight deeper than 0.1 eV were 0.3 off and the worst 1.2."}}, "run_times": {"this_property": ["Our DFT code, r²SCAN single point (12 atoms, 4×4×4 k-mesh): 5 s on 4 vCPUs (Intel Xeon 6975P-C).", "Our DFT code, HSE06 single point with band energies (12 atoms, 32 k-points, bands at 1 k-point): 18 s on 16 vCPUs (AMD EPYC).", "Our DFT code, r²SCAN single point with band energies (12 atoms, 5×5×5 k-mesh, bands at 4 k-points): 6 s on 4 vCPUs (AMD EPYC).", "Our DFT code, r²SCAN DFPT Γ-point phonons, permittivity and Born charges with their ground state (12 atoms, 4×4×4 k-mesh): 47 s on 16 vCPUs (AMD EPYC).", "pydefect, finite-size charge corrections, 12 runs: 2 to 3 s each on 4 vCPUs (AMD EPYC), summing to 27 s.", "Its runs, timed or not, include those on the perfect crystal, and the semilocal search for the defect's structures."]}}